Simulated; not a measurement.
{"formula": "KAlVBr6", "space_group": "P-31c", "property": "relaxed structure and formation energy", "method": {"name": "r²SCAN+U+rVV10 (U = 1 eV on V)", "program": "dft", "known_error": "On oxides and halides with a U in our tests, it missed measured formation enthalpies by 0.03 eV per atom and volumes by 2% on average. Its competing phases and elements may have used any of our builds. Put on one zero, their energies agreed within 0.13 meV per atom in nine of ten, but about one magnetic run in fifty ended in another state."}, "notes": ["A learned potential took the relaxation's first steps, and DFT finished it. No distortion of lower symmetry was looked for, except any that an order of spins or orbitals brings, so the crystal may be unstable against one.", "The hull is built from a list of measured and predicted phases of these elements, in the same method. Most of those were relaxed by a learned potential and then loosely by DFT, which in a few left the potential's cell as it was.", "The energies of the metals with a U, and of O₂, F₂ and Cl₂, each have a shift that is fitted to measured formation enthalpies.", "The formation energy is relative to bcc K, fcc Al, V's fitted energy and solid Br₂.", "Our list of phases has no other structure of this formula, so none was compared.", "Its gap is called direct or indirect in the zone of the magnetic cell, which is twice as large as the crystal's primitive cell and folds its bands.", "In our tests on five chlorides and bromides, the gap in r²SCAN with a U was up to 1.5 eV too narrow.", "r²SCAN+U+rVV10 can choose the wrong magnetic order, or give one to a crystal that really has none."], "values": {"formation_energy_eV_per_atom": -1.382, "energy_above_hull_meV_per_atom": 69, "band_gap_eV": 2.97, "gap_is_direct": false, "least_direct_gap_eV": 3.0, "density_g_per_cm3": 3.64, "volume_Å3_per_atom": 30.26, "magnetic_order": "antiferromagnetic", "kind_of_order_is_decided_in_this_method": true, "net_moment_μB_per_formula_unit": 0.0, "dimensions_of_bonding": 3, "is_polar": false, "nearest_neighbours_Å": {"Al–Br": 2.51, "V–Br": 2.63, "K–Br": 3.21}, "neighbours": {"K": "6 Br at 3.21 Å [KBr₆ octahedron, angles 82 to 98°]", "Al": "6 Br at 2.51 Å [AlBr₆ octahedron, angles 86 to 95°]", "V": "6 Br at 2.63 Å [VBr₆ octahedron, angles 81 to 95°]", "Br": "1 Al at 2.51 Å, 1 V at 2.63 Å (Al–Br–V 97°) and 1 K at 3.21 Å"}, "shortest_distances_of_other_pairs_Å": {"Al–V": 3.84}, "lowest_mixture_of_other_formulas": [{"formula": "KAlBr4", "space_group": "Pnna", "share_of_atoms": 0.667, "formation_energy_eV_per_atom": -1.573, "structure_is_by_analogy": true}, {"formula": "VBr2", "space_group": "P-3m1", "share_of_atoms": 0.333, "formation_energy_eV_per_atom": -1.209, "structure_is_from": "the Materials Project"}], "energy_above_that_mixture_meV_per_atom": 69}, "structure": {"cell": {"a": 6.659, "c": 14.184}, "sites": [["K", "2b", 0, 0, 0], ["Al", "2c", "1/3", "2/3", 0.25], ["V", "2d", "2/3", "1/3", 0.25], ["Br", "12i", 0.0141, 0.3724, 0.1475]], "relaxed_in": "r²SCAN+U+rVV10 (U = 1 eV on V)", "before_relaxation": {"source": "a calculated one from the Alexandria database", "space_group": "P-31c", "cell": {"a": 6.727, "c": 14.816}, "sites": [["K", "2b", 0, 0, 0], ["Al", "2c", "1/3", "2/3", 0.25], ["V", "2d", "2/3", "1/3", 0.25], ["Br", "12i", 0.0101, 0.3734, 0.1517]]}}, "notes_on_the_results": {"notes": ["Through its 6 Br, Al shares edges with 3 V. Through its 6 Br, V shares edges with 3 Al. That count leaves out K.", "Occupations of the d shells' natural orbitals, out of 1 for each spin, with U = 1 eV on V: V, majority 0.99 × 3, 0.17 × 2 and minority 0.13 × 2, 0.03 × 3."]}, "run_times": {"relaxation_and_ground_state": ["The learned potential PET-OMat, first guess at the structure, which DFT may not use (18 atoms): 6 s on 4 vCPUs (Intel Xeon).", "r²SCAN+U+rVV10 single point, 5 runs (18 atoms, spin-polarised): from 7 s (12 k-points, light settings) to 14 s (32 k-points) on 4 vCPUs (AMD EPYC), summing to 48 s.", "r²SCAN+U+rVV10 single point, 7 runs (spin-polarised): from 8 s (36 atoms, 6 k-points, light settings) to 65 s (36 atoms, 54 k-points) on 16 vCPUs (Intel Xeon), summing to 2.4 min.", "r²SCAN+U+rVV10 relaxation (18 atoms, 32 k-points, spin-polarised, 6 steps): 18 s on 16 vCPUs (Intel Xeon).", "r²SCAN+U+rVV10 single point (18 atoms, 12 k-points, light settings): 11 s on 4 vCPUs (AMD EPYC).", "r²SCAN+U+rVV10 single point with band energies, 2 runs (36 atoms, 54 k-points, spin-polarised): 98 s (bands at 25 k-points) and 99 s (bands at 47 k-points) on 16 vCPUs (Intel Xeon).", "Together these used 1.7 vCPU-hours."]}}